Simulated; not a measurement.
{"formula": "Sr2Au5Al", "space_group": "I4mm", "property": "relaxed structure and formation energy", "method": {"name": "r²SCAN", "program": "dft", "known_error": "On alloys and other crystals with few anions or none in our tests, it missed measured formation enthalpies by 0.05 eV per atom and volumes by 1.5% on average. Its competing phases and elements may have used any of our builds. Put on one zero, their energies agreed within 0.13 meV per atom in nine of ten, but about one magnetic run in fifty ended in another state."}, "notes": ["A learned potential took the relaxation's first steps, and DFT finished it. No distortion of lower symmetry was looked for, except any that an order of spins or orbitals brings, so the crystal may be unstable against one.", "The values with spin–orbit coupling rest on a further run, with no atom moved. All the others leave it out.", "The hull is built from a list of measured and predicted phases of these elements, in the same method. Most of those were relaxed by a learned potential and then loosely by DFT, which in a few left the potential's cell as it was.", "In our tests the cohesive energies of 22 transition metals missed by 0.4 eV per atom on average, and a compound carries its elements' errors in proportion.", "The states at the Fermi level are averaged over about 0.1 eV.", "A label such as Au1 counts that element's sites, in the structure's order.", "The formation energy is relative to fcc Sr (ferromagnetic in r²SCAN, unlike the real metal; the moments lower that metal by about 8 meV per Sr atom), fcc Au and fcc Al.", "Our list of phases has no other structure of this formula, so none was compared."], "caution": "Some of these results are doubtful; see the notes after them.", "structure": {"cell": {"a": 6.474, "c": 9.521}, "sites": [["Sr", "4b", 0, 0.5, 0], ["Au", "2a", 0, 0, 0.0594], ["Au", "8c", 0.2287, 0.2287, 0.2541], ["Al", "2a", 0, 0, 0.7996]], "relaxed_in": "r²SCAN", "before_relaxation": {"source": "a calculated one from the Alexandria database", "space_group": "I4mm", "cell": {"a": 6.529, "c": 9.631}, "sites": [["Sr", "4b", 0, 0.5, 0], ["Au", "2a", 0, 0, 0.059], ["Au", "8c", 0.2297, 0.2297, 0.2539], ["Al", "2a", 0, 0, 0.8008]]}}, "values": {"formation_energy_eV_per_atom": -0.643, "energy_above_hull_meV_per_atom": 83, "cohesive_energy_eV_per_atom": 3.68, "band_gap_eV": 0.0, "states_at_fermi_level_per_eV_per_atom": 0.43, "unenhanced_sommerfeld_coefficient_mJ_per_K2_per_mol_of_atoms": 1.02, "density_g_per_cm3": 9.88, "volume_Å3_per_atom": 24.94, "magnetic_order": "none", "formation_energy_with_spin_orbit_eV_per_atom": -0.634, "band_gap_with_spin_orbit_eV": 0.0, "states_at_fermi_level_with_spin_orbit_per_eV_per_atom": 0.42, "dimensions_of_bonding": 3, "is_polar": true, "nearest_neighbours_Å": {"Au–Al": 2.47, "Sr–Au": 3.28}, "neighbours": {"Sr": "10 Au (4 at 3.28, 2 at 3.29 and 4 at 3.34 Å)", "Au1": "1 Al at 2.47 Å, 4 Au at 2.80 Å and 4 Sr at 3.29 Å", "Au2": "1 Al at 2.52 Å, 3 Au (1 at 2.80 and 2 at 2.96 Å) and 4 Sr (2 at 3.28 and 2 at 3.34 Å)", "Al": "5 Au (1 at 2.47 and 4 at 2.52 Å) [square pyramid]"}, "shortest_distances_of_other_pairs_Å": {"Sr–Al": 3.76}, "lowest_mixture_of_other_formulas": [{"formula": "SrAu2", "space_group": "Imma", "share_of_atoms": 0.458, "formation_energy_eV_per_atom": -0.793, "structure_is_from": "the Materials Project"}, {"formula": "Sr2Au6Al3", "space_group": "R-3c", "share_of_atoms": 0.458, "formation_energy_eV_per_atom": -0.702, "structure_is_by_analogy": true}, {"formula": "SrAu5", "space_group": "P6/mmm", "share_of_atoms": 0.083, "formation_energy_eV_per_atom": -0.482, "structure_is_from": "the Materials Project"}], "energy_above_that_mixture_meV_per_atom": 83}, "notes_on_the_results": {"notes": ["In a separate calculation of its elastic constants at 0 K, a strain lowered the structure's energy, so it came out mechanically unstable. These values are for it undistorted.", "No lower state came from starting with parallel spins."]}, "run_times": {"relaxation_and_ground_state": ["The learned potential PET-MAD, first guess at the structure, which DFT may not use (8 atoms): 14 s on 4 vCPUs (AMD EPYC).", "r²SCAN single point, 5 runs (8 atoms): from 12 s (75 k-points, spin-polarised) to 23 s (432 k-points) on 4 vCPUs, summing to 84 s.", "r²SCAN relaxation (8 atoms, 200 k-points, 4 steps): 20 s on 4 vCPUs (AMD EPYC).", "r²SCAN relaxation (8 atoms, 432 k-points, 6 steps): 14 s on 16 vCPUs (AMD EPYC).", "r²SCAN single point with band energies (8 atoms, 6×6×6 k-mesh, bands at 106 k-points): 30 s on 4 vCPUs (AMD EPYC).", "r²SCAN single point with density of states (8 atoms, 5×5×5 k-mesh, 10×10×10 k-mesh for the density of states): 27 s on 4 vCPUs (AMD EPYC).", "r²SCAN+SOC single point with density of states (8 atoms, 5×5×5 k-mesh, 10×10×10 k-mesh for the density of states): 29 s on 16 vCPUs (AMD EPYC).", "Together these used 23 vCPU-minutes."]}}